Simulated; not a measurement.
{"series": "Loss of OSiMe3 from As(OSiMe3)Z2 as a radical, in the gas", "what_changes": "the ligand Z, which stays", "about": "These values are gathered from the members' own records, and the series may have further members that aren't given here. A pair of members is compared in the methods that have both. The methods disagree on it if two put it in opposite orders, each by more than any stated margin, and it's otherwise too close to tell if one is within that margin. Signs are counted likewise. A percentage is null where the mean size is within the margin. Agreement between methods doesn't show that they're right.", "quantities": [{"quantity": "the reaction's enthalpy at 298 K, in kJ/mol", "methods_and_checks": ["Single points, in Gaussian bases, on PBE0-D3(BJ) structures, with shared vibrational and spin–orbit terms. CCSD(T) is in a triple-zeta basis, with MP2's correction to quadruple zeta. A member may never have been made. The check that follows covers only the members that are marked as within it. On 36 measured main-group bond enthalpies (nearly all to H, halogens or alkyls, and none of them to Ga or In), ωB97M-V is off by a mean of 10 kJ/mol (3.1%), and passes the marks that were set beforehand."], "members": [{"member": "AsH2(OSiMe3) (Z = H)", "ωB97M-V": 331.0, "PBE0-D3(BJ)": 321.9, "r²SCAN-D4": 311.8, "ωB97M(2)": 341.5, "CCSD(T)": 336.8}, {"member": "AsMe2(OSiMe3) (Z = Me)", "ωB97M-V": 362.0, "PBE0-D3(BJ)": 350.1, "r²SCAN-D4": 342.9, "ωB97M(2)": 374.0, "CCSD(T)": 369.6}, {"member": "As(OSiMe3)3 (Z = OSiMe3, trimethylsiloxo)", "ωB97M-V": 398.6, "PBE0-D3(BJ)": 385.9, "r²SCAN-D4": 379.1, "ωB97M(2)": 406.7, "CCSD(T)": 405.6}], "agreement": {"margin": 4.0, "all methods": {"on_each_member's_sign": {"agree": 3, "disagree": 0}, "on_each_pair's_order": {"agree": 3, "disagree": 0}}, "PBE0-D3(BJ) against ωB97M-V": {"on_each_member's_sign": {"agree": 3, "disagree": 0}, "on_each_pair's_order": {"agree": 3, "disagree": 0}, "mean_difference": -11.2, "mean_absolute_difference_as_percent_of_the_mean_size": 3.1, "mean_absolute_difference_in_changes_between_members_as_percent_of_their_mean_size": 5.3}, "r²SCAN-D4 against ωB97M-V": {"on_each_member's_sign": {"agree": 3, "disagree": 0}, "on_each_pair's_order": {"agree": 3, "disagree": 0}, "mean_difference": -19.3, "mean_absolute_difference_as_percent_of_the_mean_size": 5.3, "mean_absolute_difference_in_changes_between_members_as_percent_of_their_mean_size": 0.6}, "ωB97M(2) against ωB97M-V": {"on_each_member's_sign": {"agree": 3, "disagree": 0}, "on_each_pair's_order": {"agree": 3, "disagree": 0}, "mean_difference": 10.2, "mean_absolute_difference_as_percent_of_the_mean_size": 2.8, "mean_absolute_difference_in_changes_between_members_as_percent_of_their_mean_size": 5.8}, "CCSD(T) against ωB97M-V": {"on_each_member's_sign": {"agree": 3, "disagree": 0}, "on_each_pair's_order": {"agree": 3, "disagree": 0}, "mean_difference": 6.8, "mean_absolute_difference_as_percent_of_the_mean_size": 1.9, "mean_absolute_difference_in_changes_between_members_as_percent_of_their_mean_size": 2.7}}}, {"quantity": "the length of the bond that breaks, in Å", "methods_and_checks": ["Relaxed in PBE0-D3(BJ), in the DFT code. On 33 measured gas-phase bond lengths, PBE0-D3(BJ) is off by a mean of 0.009 Å (0.5%), and passes the marks that were set beforehand."], "members": [{"member": "AsH2(OSiMe3) (Z = H)", "PBE0-D3(BJ)": 1.78}, {"member": "AsMe2(OSiMe3) (Z = Me)", "PBE0-D3(BJ)": 1.798}, {"member": "As(OSiMe3)3 (Z = OSiMe3, trimethylsiloxo)", "PBE0-D3(BJ)": 1.775}]}]}